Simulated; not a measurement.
{"formula": "Ca5YS6", "space_group": "C2/m", "property": "electric field gradients and quadrupole couplings", "method": {"name": "r²SCAN", "program": "dft", "known_error": "In our tests on 74 crystals, 83 quadrupole couplings of various elements lay typically 10% from the measured ones, and within 25% four times in five, though small ones can be far off."}, "notes": ["The gradients are for atoms at rest. Vzz is the tensor's principal value of largest size. A coupling is the size of eQVzz/h, for the isotope's tabulated quadrupole moment Q (Stone, IAEA, INDC(NDS)-0833, 2021). A site's number counts its element's sites in the structure's order."], "caution": "Some of these results are doubtful; see the notes after them.", "structure": {"cell": {"a": 6.924, "b": 11.99, "c": 6.921, "beta": 109.47}, "sites": [["Ca", "2a", 0, 0, 0], ["Ca", "4g", 0, 0.3319, 0], ["Ca", "4h", 0, 0.1665, 0.5], ["Y", "2d", 0, 0.5, 0.5], ["S", "4i", 0.2548, 0, 0.747], ["S", "8j", 0.2461, 0.3361, 0.7467]], "relaxed_in": "r²SCAN", "starting_structure": "a calculated one from the Alexandria database"}, "values": {"sites": {"Ca1": {"Vzz_1e21_V_per_m2": 0.81, "asymmetry": 0.29, "isotope": "43Ca", "quadrupole_coupling_size_MHz": 0.797, "highest_NQR_line_MHz": 0.169}, "Ca2": {"Vzz_1e21_V_per_m2": -0.41, "asymmetry": 0.08, "isotope": "43Ca", "quadrupole_coupling_size_MHz": 0.402, "highest_NQR_line_MHz": 0.086}, "Ca3": {"Vzz_1e21_V_per_m2": 0.11, "asymmetry": 0.0, "isotope": "43Ca", "quadrupole_coupling_size_MHz": 0.111, "highest_NQR_line_MHz": 0.024}, "Y": {"Vzz_1e21_V_per_m2": null}, "S1": {"Vzz_1e21_V_per_m2": 0.72, "asymmetry": 0.5, "Vzz_axis": "along its bonds to Ca and Y", "isotope": "33S", "quadrupole_coupling_size_MHz": 1.21, "highest_NQR_line_MHz": 0.629}, "S2": {"Vzz_1e21_V_per_m2": 0.73, "asymmetry": 0.27, "Vzz_axis": "along its bonds to Ca and Y", "isotope": "33S", "quadrupole_coupling_size_MHz": 1.22, "highest_NQR_line_MHz": 0.618}}}, "ground_state": {"method": "r²SCAN", "program": "dft", "energy_above_hull_meV_per_atom": 13, "magnetic_order": "none"}, "notes_on_the_results": {"notes": ["In 10²¹ V/m², Vzz comes out as −0.08 (asymmetry 0.74) at Y. That isn't given as a value, since it changes much with the k-points.", "By Löwdin's projections, S1's p orbital along the axis of Vzz holds 1.63 electrons, and the two across it 1.65 each on average; S2's p orbital along the axis of Vzz holds 1.63 electrons, and the two across it 1.65 each on average. These counts move charge from anions to cations, so they compare only between sites with like neighbours, and to about 0.03 electron. In our tests an imbalance of under 0.2 electron followed the gradient poorly.", "At Ca1, Ca2 and Ca3, a coarser mesh of k-points may change the gradient by up to a quarter, or by 0.04 × 10²¹ V/m² where it is small.", "The remaining notes are on the crystal's structure and ground state.", "The ground state's Fermi level lies about 0.7 eV above a gap of about 2.5 eV, with 1 electron between them for every 12 atoms."]}, "run_times": {"this_property": ["r²SCAN single point with electric field gradients, 2 runs (12 atoms): 9 s (7×7×7 k-mesh) and 13 s (9×9×9 k-mesh) on 16 vCPUs (AMD EPYC).", "r²SCAN single point (12 atoms, 7×7×7 k-mesh): 13 s on 16 vCPUs (AMD EPYC).", "Together these used 9.3 vCPU-minutes."]}}